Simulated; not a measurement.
{"formula": "Sr6TiIr2O12", "space_group": "C2/m", "property": "magnetic moments under pressure", "method": {"name": "r²SCAN, from cells of slightly less and more volume with the shape and atoms relaxed, at 0 K", "program": "dft", "known_error": "In our tests of r²SCAN on three strongly magnetic metals, the net moment's fall with pressure was within 12% of the measured one in two of them, but three times too small in YFe₂, and in 29 crystals whose d ln m/d ln V was 1 or more, another meta-GGA found no magnetic order in half, and typically differed by a factor of two in the rest."}, "notes": ["The values leave out spin–orbit coupling.", "The remaining notes are on the crystal's structure and ground state.", "Without a U, r²SCAN can turn an insulating oxide or halide with moments into a metal.", "The magnetic orders were compared without spin–orbit coupling, which is strong on Ir, and can change which is lowest.", "r²SCAN can give a metal moments that are too large, or that the real one lacks, and can choose the wrong order."], "caution": "The crystal's structure or ground state is in some doubt; see the notes after the results.", "values": {"log_moment_slope_with_log_volume": 0.12, "hydrostatic_bulk_modulus_GPa": 146}, "structure": {"cell": {"a": 16.535, "b": 5.509, "c": 6.907, "beta": 113.51}, "sites": [["Sr", "4i", 0.1177, 0, 0.7069], ["Sr", "4i", 0.2154, 0, 0.2917], ["Sr", "4i", 0.4514, 0, 0.7074], ["Ti", "2a", 0, 0, 0], ["Ir", "4i", 0.3341, 0, 0.9997], ["O", "4e", 0.25, 0.25, 0], ["O", "4i", 0.0527, 0, 0.3171], ["O", "4i", 0.2806, 0, 0.6743], ["O", "4i", 0.3891, 0, 0.3246], ["O", "8j", 0.0822, 0.248, 0.0003]], "relaxed_in": "r²SCAN", "starting_structure": "a guess, made by putting other elements into another crystal's structure, and relaxing or resizing it with learned potentials"}, "ground_state": {"method": "r²SCAN", "program": "dft", "energy_above_hull_meV_per_atom": 0, "magnetic_order": "ferromagnetic"}, "notes_on_the_results": {"notes": ["With 2% less and more volume (steps of 0.02 in ln V), and the shape and atoms relaxed, in the same magnetic order, the pressure changes by +3.06 and −2.77 GPa, which is a bulk modulus of 146 GPa. Each 1% of volume changes a by 0.31%, b by 0.31% and c by 0.37%, and the angles too.", "The integral of the spin density's size, which is 0.10 μB per atom, changes by −0.24% when squeezed and by +0.24% when stretched, so d ln m/d ln V is 0.12. The net moment doesn't change.", "The remaining notes are on the crystal's structure and ground state.", "A distortion to a lower symmetry strains the crystal by up to 0.8% and shifts atoms by up to 0.03 Å, which is averaged out in the structure that is given.", "The ground state's Fermi level lies about 0.5 eV below a gap of about 0.7 eV, with 2 holes between them for every 21 atoms.", "Spin–orbit coupling takes the ground state's density of states at the Fermi level from 0.12 to 0.00 per eV per atom.", "Spin–orbit coupling takes the ground state's largest spin moment from 0.44 to 0.26 μB."]}, "run_times": {"this_property": ["r²SCAN relaxation in a fixed cell, 9 runs (84 atoms, 105 k-points, spin-polarised): from 5.8 min (2 steps) to 17 min (5 steps) on 16 vCPUs (AMD EPYC), summing to 1.8 h."]}}